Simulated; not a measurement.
{"formula": "HgCdPBr", "space_group": "Pmma", "property": "Bader charges", "method": {"name": "r²SCAN+rVV10, with Bader's analysis of the density", "program": "our DFT code", "known_error": "In our tests on over 100 crystals, our DFT code's and VASP's mean charges of an element differed by 0.01 e in the median, and by about 0.3 e at most, in perchlorates, where our DFT code's match a calculation with all the electrons."}, "notes": ["A Bader charge is not an oxidation state: in a salt it's usually smaller, and in an alloy it also counts how the atoms share the space.", "Our own script averages the atoms' charges, and gives any maximum of the density on a bond between two like atoms of a non-metal or metalloid to those atoms.", "The values leave out spin–orbit coupling.", "The remaining notes are on the crystal's structure and ground state.", "The gap in r²SCAN+rVV10 is typically 20 to 30% too narrow, by our tests."], "structure": {"cell": {"a": 10.649, "b": 4.551, "c": 9.537}, "sites": [["Hg", "2a", 0, 0, 0], ["Hg", "2e", 0.25, 0, 0.2608], ["Cd", "4j", 0.0684, 0.5, 0.7128], ["P", "4i", 0.0249, 0, 0.2518], ["Br", "2f", 0.25, 0.5, 0.5129], ["Br", "2f", 0.25, 0.5, 0.9313]], "relaxed_in": "r²SCAN+rVV10", "starting_structure": "a calculated one, made by putting other elements into a structure from the Materials Project or the Crystallography Open Database and relaxing it with the learned potential PET-OMat"}, "values": {"mean_charges_e": {"Hg": 0.28, "Cd": 0.79, "P": -0.46, "Br": -0.61}, "mean_basin_volumes_Å3": {"Hg": 28.5, "Cd": 22.4, "P": 27.2, "Br": 37.2}}, "ground_state": {"method": "r²SCAN+rVV10", "program": "our DFT code", "energy_above_hull_meV_per_atom": 47, "magnetic_order": "none"}, "run_times": {"this_property": ["Our DFT code, r²SCAN+rVV10 single point with Bader charges (16 atoms, 84 k-points): 18 s on 16 vCPUs (Intel Xeon)."]}}